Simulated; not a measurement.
{"formula": "Y5RhGa2", "space_group": "Pbam", "property": "optical response and colour of a metal", "method": {"name": "r²SCAN", "program": "dft", "known_error": "In our tests on 21 metals, its reflectance near 633 nm missed the measured one by 4 percentage points in the median, but by 19 to 28 in copper, TiN and AuAl₂, and in an earlier test by 38 in VN."}, "notes": ["The spectrum is that of independent particles, without local fields or spin–orbit coupling. The free electrons' damping isn't calculated, but taken as 0.1 eV. The transitions between bands are smeared by 0.1 eV, and their lifetimes, which would smooth peaks and dips, are left out.", "A reflectance is a flat surface's at normal incidence, and the colour is that of its mirror reflection in daylight. They and ε are means over polarisations. The film is free-standing and has that mean ε, and the sunlight is AM1.5G. The sphere is far smaller than the wavelength, and a value for a range is a mean over photon energy.", "The lowest plasmon is taken as the first energy at which ε₁ rises through zero with an ε₂ under 2, or under 5 if that zero is sharp. The strongest peak of energy loss can lie far higher. Over 8 eV ε₁ often grazes zero, so the plasmon can be many eV wide, and another zero could have counted. Its energy hasn't been tested against measurement."], "values": {"unscreened_plasma_energy_of_free_electrons_eV": 2.06, "least_unscreened_plasma_energy_over_polarisations_eV": 1.91, "polarisation_of_plasmon_and_onset": "along a", "lowest_plasmon_eV": 12.93, "interband_onset_eV": null, "reflectance_percent": {"450 nm": 42, "550 nm": 53, "633 nm": 55, "650 nm": 54}, "permittivity_at_633_nm": {"ε1": -2.0, "ε2": 19}, "interband_ε2": {"0.5 eV": 65, "0.75 eV": 36, "1 eV": 33, "1.25 eV": 28, "1.5 eV": 22, "2 eV": 18, "3 eV": 10, "5 eV": 6.8}, "plasmonic_quality_−ε1/ε2_at_633_nm": 0.11, "colour_CIELAB": {"L*": 78, "a*": -1, "b*": 10, "C*": 10}, "sunlight_absorbed_by_an_opaque_piece_percent": 45, "daylight_through_a_10_nm_film_percent": 30, "width_of_hyperbolic_range_eV": 0.0, "absorption_of_a_small_sphere_in_water_um2_per_um3": {"400 to 700 nm": 20, "700 to 1350 nm": 5.8}, "mean_interband_ε2_from_800_to_2500_nm": 34}, "structure": {"cell": {"a": 7.378, "b": 12.001, "c": 4.563}, "sites": [["Y", "2a", 0, 0, 0], ["Y", "4g", 0.1455, 0.2909, 0], ["Y", "4h", 0.1864, 0.5805, 0.5], ["Rh", "2c", 0, 0.5, 0], ["Ga", "4h", 0.0743, 0.8335, 0.5]], "relaxed_in": "r²SCAN", "starting_structure": "a guess, made by putting other elements into a known structure and scaling its cell"}, "ground_state": {"method": "r²SCAN", "program": "dft", "energy_above_hull_meV_per_atom": 30, "magnetic_order": "none"}, "notes_on_the_results": {"notes": ["The free electrons' plasma energy is 2.06 eV (2.3 along a, 1.9 along b and 2.0 along c). The plasmon is given for light polarised along a, where the crystal conducts best. That polarisation's ε₁ first rises through zero at 1.36 eV, but with an ε₂ of 23 that is too damped to count as a plasmon. The lowest zero that is sharp, or has little loss, is the plasmon at 12.93 eV.", "For light polarised along a, the ε₂ of the transitions between bands is already over 1 at 0.3 eV, the lowest energy that is looked at, so no onset is given. A clear window, in which it stays under 1 just above the plasmon, is looked for only where the plasmon lies under 5 eV.", "At 633 nm, depending on the polarisation, it reflects 55% along a, 59% along b and 50% along c, a contrast of 10 points by the unrounded values.", "The absorption of a small sphere of it in water has no strong, clear peak between 0.5 and 5 eV, but rises to 72 μm² per μm³ by 5 eV. The sphere's plasmon needs ε₁ near −3.5 and a small ε₂.", "From 2.02 eV to 4.37 eV, ε₁ is negative for one polarisation and positive for another, and that is the widest of several such stretches. But to count as hyperbolic it has to be larger in size than ε₂ in both, and no such range is 0.05 eV wide. Within that stretch it comes nearest at 2.68 eV, where ε is −1.8 + 12i along a, −2.0 + 9.1i along b and 2.2 + 9.2i along c."]}, "run_times": {"this_property": ["r²SCAN single point with independent-particle optics (16 atoms, 144 k-points, 72-point k-mesh for the optics, 272 bands, k·p interpolation between the k-points): 2.3 min on 4 vCPUs (AMD EPYC)."]}}